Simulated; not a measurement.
{"formula": "PmBiPa2O8", "space_group": "Pmmm", "property": "refractive index and optical absorption", "method": {"name": "r²SCAN by independent particles, moved to HSE06's gap, without excitons, local fields, phonons or spin–orbit coupling", "program": "our DFT code", "known_error": "We have no test with 4f electrons held in the core, and in our tests on 54 other crystals with direct gaps over 1.2 eV, it missed the refractive index measured below the gap by 3% on average."}, "notes": ["The onsets share the error of HSE06's gap. In our three tests on gaps that end in an empty f level, HSE06 without spin–orbit coupling lay 0 to 1.1 eV above the measured optical gap.", "Coordinates of k are in the reciprocal axes of the conventional cell.", "The remaining notes are on the crystal's structure and ground state.", "Few compounds of Pa have been made, so a missing competing phase is likelier than usual.", "Pm is calculated as trivalent, with its 4f electrons held in the core, so their moment and levels are left out. Its PAW file is pslibrary's, regenerated with an added f projector that was set by agreement with VASP.", "Where empty 5f levels set the gap, that in r²SCAN can be far narrower than a hybrid functional's, and we haven't tested it against measurement.", "With spin–orbit coupling a gap in r²SCAN is usually too narrow, so it needn't be nearer the real one than the gap without.", "The ground state's values with spin–orbit coupling are our DFT code's without it, plus the changes that VASP finds in r²SCAN, since our DFT code can't add it with our PAW files that hold 4f electrons in the core."], "caution": "Some of these results are doubtful; see the notes after them.", "structure": {"cell": {"a": 3.838, "b": 5.522, "c": 7.678}, "sites": [["Pm", "1a", 0, 0, 0], ["Bi", "1c", 0, 0, 0.5], ["Pa", "2t", 0.5, 0.5, 0.249], ["O", "2o", 0.5, 0.2672, 0], ["O", "2p", 0.5, 0.2692, 0.5], ["O", "4u", 0, 0.2682, 0.2489]], "relaxed_in": "r²SCAN", "starting_structure": "a calculated one from the Alexandria database"}, "values": {"refractive_index_at_long_wavelengths": 2.3, "electronic_permittivity": 5.31, "refractive_index_at_589_nm": 2.38, "refractive_index_at_589_nm_by_polarisation": {"along a": 2.38, "along b": 2.39, "along c": 2.38}, "birefringence_at_long_wavelengths": 0.013, "birefringence_at_589_nm": 0.016, "abbe_number": 22, "onset_of_direct_absorption_at_1_per_μm_eV": 3.65, "onset_above_band_gap_eV": 0.51, "onset_of_direct_absorption_at_10_per_μm_eV": 4.21, "direct_absorption_at_589_nm_per_μm": 0, "efficiency_of_an_ideal_solar_cell_0.5_μm_thick_by_direct_absorption_percent": 1.0}, "ground_state": {"method": "r²SCAN", "program": "our DFT code", "energy_above_hull_meV_per_atom": 20, "magnetic_order_without_4f_moments": "none"}, "notes_on_the_results": {"notes": ["Every transition is moved up by 0.98 eV, which makes the least direct gap 3.30 eV, as in HSE06. The band gap in HSE06 is 3.14 eV, and without phonons nothing is absorbed between the two.", "The transition across r²SCAN's least direct gap, at the zone-boundary point k = (0.5, 0.5, 0), is forbidden or nearly so: its Kane energy 2|p|²/m is under 0.01 eV. The first transition at that point whose mean Kane energy is 1 eV or more lies 1.24 eV higher.", "Direct absorption that is under 1 per μm, but can still matter in a thick piece, begins at the least direct gap of 3.30 eV.", "Some polarisation reaches 1 per μm at 3.47 eV, and at 3.99 eV all of them do, a spread of 0.53 eV. By axis, it is first reached at 3.47 eV along a, 3.99 eV along b and 3.55 eV along c. In between, the strongest absorption falls back to 1.5 per μm, at 3.67 eV.", "Up to 10 eV, the mean ε₂, smoothed by 0.1 eV, has peaks of 2.5 at 4.4 eV, 6.9 at 5.4 eV and 7.0 at 7.6 eV.", "Sunlight (AM1.5G) offers 1.2 mA/cm² above the band gap of 3.14 eV, of which a film 500 nm thick on a mirror, with no reflection at its front, absorbs 0.4 by direct transitions. With only the radiative loss of a perfect absorber with that gap, a film's efficiency would be 1.0%.", "If p, d or f levels of Bi and Pa form a band edge, spin–orbit coupling mixes them, which can brighten a weak or forbidden transition, though not one that parity forbids, and can shrink the spread between polarisations. The 4f electrons of Pm are held in the core, so every transition from or to them is missing, and the real crystal can absorb light below these onsets. r²SCAN misplaces the f levels of Pa, so the transitions from or to them are unreliable.", "Spin–orbit coupling, which is left out, narrows the least direct gap by an estimated 0.15 eV, and may move the onsets by as much.", "The remaining notes are on the crystal's structure and ground state.", "The ground state's band edges weren't searched for again with spin–orbit coupling, so its gap with that may be too wide."]}, "run_times": {"this_property": ["Our DFT code, HSE06 single point with band energies (12 atoms, 72 k-points, bands at 5 k-points): 2.0 min on 16 vCPUs (Intel Xeon).", "Our DFT code, r²SCAN single point with independent-particle optics (12 atoms, 108 k-points, 115 bands, k·p interpolation between the k-points): 72 s on 4 vCPUs (Intel Xeon).", "Our DFT code, r²SCAN single point with independent-particle optics (12 atoms, 108 k-points, 1 k-point for the optics, 47 empty bands): 17 s on 4 vCPUs (Intel Xeon).", "Together these used 38 vCPU-minutes."]}}